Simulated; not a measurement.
{"material": "Ge₀.₈₇₅Sn₀.₁₂₅/GaP₀.₆₂₅Sb₀.₃₇₅ on Ge(110)", "family": "junctions between semiconductors of different families", "design": {"substrate": "Ge", "face": "110", "first": "Ge0.875Sn0.125", "second": "GaP0.625Sb0.375"}, "junction": "Ge₀.₈₇₅Sn₀.₁₂₅/GaP₀.₆₂₅Sb₀.₃₇₅ on Ge(110)", "substrate": "Ge", "face": "110", "method": "VASP 6.6.1. Each layer is strained to the substrate's lattice and relaxed in r²SCAN+rVV10. Its band edges are HSE06's, plus the shift that spin–orbit coupling gives the valence edge in r²SCAN. A superlattice of the two, relaxed in r²SCAN, lines them up. An alloy's conduction edge is the centre of its lowest unfolded valley. In both layers, high levels have a lower weight in that centre, which falls to nothing between 1.2 and 1.6 eV above the mean energy of the lower half of the valley's weight. In both layers, the small cell gives only each valley's mean over its equivalent points, which is split as the same strain splits it in the parent crystals, by their HSE06 runs. A parent with no gap, or with no run under this sign of strain, takes a similar crystal's splitting. In group IV, X keeps the small cell's own splitting. An alloy's valence edge comes from the centre of its cell's three top levels, split again by the standard three-band formula, with its parents' calculated splitting under this strain and the cell's own strength of spin–orbit coupling.", "check_against_measurements": {"summary": "Against 14 measured junctions between families, the barrier for holes missed by 0.38 eV on average and by up to 0.75. Ten have germanium or its tin alloy as one side, six of them from one laboratory, and all ten steps came out too large in size. Only two join a III–V to a II–VI, and both came out about 0.2 eV too small. The other two, with silicon and copper chloride, came out 0.6 eV too small, and silicon-rich layers were left out of these rules after that was seen. Ten were measured on (001), where the offset depends on the interface's make-up, and all were calculated on (110). Barriers for electrons missed by 0.34 on average, their changes were no better than predicting none, and the gaps weren't scored.", "properties": {"barrier for holes": {"bar": "missed, with values 0.38 eV off on average against a bar of 0.34, though its error in a change is 0.17 where predicting no change has 0.49", "least_change_taken_as_resolved": "0.65 eV"}}, "failed": {"barrier for electrons": "an error in a change of 0.34 eV, against a bar of 0.17 and 0.33 for predicting no change"}}, "limits": "The atoms are at rest and the interfaces abrupt. Each layer is taken as coherent and uniform, whether or not it could be grown so. This method's gaps are mostly too small, by up to about 0.3 eV in cubic III–V compounds, 0.5 in cubic II–VI ones and 0.9 in ZnO, so it can close a narrow gap that is really open. Real interfaces between families mix and dope each other, which is left out. Against the centre of the top levels in cells of 256 atoms, in r²SCAN without spin–orbit coupling, an alloy's valence edge was mostly within 0.04 eV, but up to 0.12 too low in alloys of very unlike anions, whose highest, partly localised level lay up to 0.18 above it. The small cell also mixes the valleys, so the conduction edge can lie 0.3 eV or more above the cell's lowest level, and is then uncertain by about 0.1. The check against measurements was made without the lower weight of high levels or the parents' splitting of the valleys, so it doesn't test those steps.", "definition": "A barrier is the step in energy that a carrier meets in passing from the first layer into the second, as the mean of the superlattice's two interfaces. For electrons it is the second layer's conduction edge less the first's, and for holes the first layer's valence edge less the second's.", "barriers_eV": {"HSE06": {"electrons": 0.506, "holes": 0.606}, "HSE06 with spin–orbit coupling": {"electrons": 0.506, "holes": 0.583}}, "alignment_as_calculated": "of type I, with both carriers in the first layer, though its smaller barrier is near enough to zero for the method's error to change the type", "first_layer": {"material": "Ge0.875Sn0.125", "cell": "one special quasirandom structure of 32 atoms", "unstrained_a_by_Vegards_law_A": 5.761, "mean_strain_in_plane_percent": -1.93, "strain_along_growth_axis_percent": 1.19, "mean_tensile_stress_in_plane_GPa": -3.3, "mean_bond_lengths_A": {"Ge–Ge": 2.443, "Ge–Sn": 2.57, "Sn–Sn": 2.685}, "band_gap_eV": {"HSE06": 0.376, "HSE06 with spin–orbit coupling": 0.272}, "HSE06_valleys_above_conduction_edge_eV": {"L": [0.36, 0.36, 0.0, 0.0], "Γ": [0.1], "Δ": [0.47, 0.47, 0.26], "X": [0.63, 0.56, 0.27]}, "splitting_of_top_two_valence_bands_from_its_parents_under_this_strain_eV": 0.128, "small_cells_own_highest_level_above_the_valence_edge_eV": 0.014, "structure_before_relaxing": {"cell_A": [[7.99, 0.0, 0.0], [0.0, 11.3, 0.0], [0.0, 0.0, 8.243]], "symbols": ["Ge", "Ge", "Ge", "Ge", "Ge", "Ge", "Ge", "Sn", "Ge", "Ge", "Ge", "Ge", "Ge", "Sn", "Ge", "Sn", "Ge", "Ge", "Ge", "Ge", "Ge", "Ge", "Ge", "Ge", "Ge", "Ge", "Ge", "Ge", "Ge", "Ge", "Sn", "Ge"], "positions_A": [[0.0, 0.0, 1.03], [0.0, 1.412, 3.091], [1.998, 2.825, 3.091], [1.998, 4.238, 1.03], [0.0, 0.0, 5.152], [0.0, 1.412, 7.213], [1.998, 2.825, 7.213], [1.998, 4.238, 5.152], [0.0, 5.65, 1.03], [0.0, 7.062, 3.091], [1.998, 8.475, 3.091], [1.998, 9.888, 1.03], [0.0, 5.65, 5.152], [0.0, 7.062, 7.213], [1.998, 8.475, 7.213], [1.998, 9.888, 5.152], [3.995, 0.0, 1.03], [3.995, 1.412, 3.091], [5.993, 2.825, 3.091], [5.993, 4.238, 1.03], [3.995, 0.0, 5.152], [3.995, 1.412, 7.213], [5.993, 2.825, 7.213], [5.993, 4.238, 5.152], [3.995, 5.65, 1.03], [3.995, 7.062, 3.091], [5.993, 8.475, 3.091], [5.993, 9.888, 1.03], [3.995, 5.65, 5.152], [3.995, 7.062, 7.213], [5.993, 8.475, 7.213], [5.993, 9.888, 5.152]]}, "structure_after_relaxing": {"cell_A": [[7.99, 0.0, 0.0], [0.0, 11.3, 0.0], [0.0, 0.0, 8.244]], "symbols": ["Ge", "Ge", "Ge", "Ge", "Ge", "Ge", "Ge", "Sn", "Ge", "Ge", "Ge", "Ge", "Ge", "Sn", "Ge", "Sn", "Ge", "Ge", "Ge", "Ge", "Ge", "Ge", "Ge", "Ge", "Ge", "Ge", "Ge", "Ge", "Ge", "Ge", "Sn", "Ge"], "positions_A": [[0.002, 0.013, 1.051], [-0.015, 1.428, 3.063], [2.012, 2.745, 3.003], [2.014, 4.179, 1.064], [-0.061, 0.112, 5.135], [-0.033, 1.401, 7.245], [1.994, 2.762, 7.307], [2.008, 4.175, 5.128], [-0.006, 5.535, 1.132], [-0.033, 7.049, 3.049], [1.997, 8.408, 3.004], [2.018, 9.892, 1.053], [-0.081, 5.642, 5.033], [0.049, 6.96, 7.238], [2.089, 8.476, 7.315], [2.011, 9.878, 5.145], [4.002, 0.032, 1.064], [4.007, 1.42, 3.063], [5.971, 2.836, 3.078], [5.975, 4.194, 1.05], [4.055, 0.133, 5.123], [4.024, 1.404, 7.245], [5.991, 2.86, 7.23], [5.967, 4.214, 5.135], [4.002, 5.615, 1.049], [4.023, 7.052, 3.063], [5.989, 8.513, 3.069], [5.985, 9.971, 1.133], [4.057, 5.72, 5.143], [3.965, 6.982, 7.25], [5.923, 8.611, 7.213], [5.98, 9.991, 5.034]]}}, "second_layer": {"material": "GaP0.625Sb0.375", "cell": "one special quasirandom structure of 32 atoms", "unstrained_a_by_Vegards_law_A": 5.688, "mean_strain_in_plane_percent": -0.67, "strain_along_growth_axis_percent": 0.3, "mean_tensile_stress_in_plane_GPa": -1.0, "mean_bond_lengths_A": {"Ga–P": 2.384, "Ga–Sb": 2.583}, "band_gap_eV": {"HSE06": 1.488, "HSE06 with spin–orbit coupling": 1.361}, "HSE06_valleys_above_conduction_edge_eV": {"L": [0.12, 0.12, 0.0, 0.0], "Δ": [0.08, 0.08, 0.02], "X": [0.14, 0.14, 0.07], "Γ": [0.1]}, "splitting_of_top_two_valence_bands_from_its_parents_under_this_strain_eV": 0.052, "small_cells_own_highest_level_above_the_valence_edge_eV": 0.085, "structure_before_relaxing": {"cell_A": [[7.99, 0.0, 0.0], [0.0, 11.3, 0.0], [0.0, 0.0, 8.076]], "symbols": ["Ga", "P", "Ga", "P", "Ga", "P", "Ga", "P", "Ga", "P", "Ga", "P", "Ga", "P", "Ga", "Sb", "Ga", "P", "Ga", "P", "Ga", "P", "Ga", "Sb", "Ga", "Sb", "Ga", "Sb", "Ga", "Sb", "Ga", "Sb"], "positions_A": [[0.0, 0.0, 1.01], [0.0, 1.412, 3.029], [1.998, 2.825, 3.029], [1.998, 4.238, 1.01], [0.0, 0.0, 5.048], [0.0, 1.412, 7.067], [1.998, 2.825, 7.067], [1.998, 4.238, 5.048], [0.0, 5.65, 1.01], [0.0, 7.062, 3.029], [1.998, 8.475, 3.029], [1.998, 9.888, 1.01], [0.0, 5.65, 5.048], [0.0, 7.062, 7.067], [1.998, 8.475, 7.067], [1.998, 9.888, 5.048], [3.995, 0.0, 1.01], [3.995, 1.412, 3.029], [5.993, 2.825, 3.029], [5.993, 4.238, 1.01], [3.995, 0.0, 5.048], [3.995, 1.412, 7.067], [5.993, 2.825, 7.067], [5.993, 4.238, 5.048], [3.995, 5.65, 1.01], [3.995, 7.062, 3.029], [5.993, 8.475, 3.029], [5.993, 9.888, 1.01], [3.995, 5.65, 5.048], [3.995, 7.062, 7.067], [5.993, 8.475, 7.067], [5.993, 9.888, 5.048]]}, "structure_after_relaxing": {"cell_A": [[7.99, 0.0, 0.0], [0.0, 11.3, 0.0], [0.0, 0.0, 8.068]], "symbols": ["Ga", "P", "Ga", "P", "Ga", "P", "Ga", "P", "Ga", "P", "Ga", "P", "Ga", "P", "Ga", "Sb", "Ga", "P", "Ga", "P", "Ga", "P", "Ga", "Sb", "Ga", "Sb", "Ga", "Sb", "Ga", "Sb", "Ga", "Sb"], "positions_A": [[0.119, 0.152, 1.008], [0.032, 1.489, 2.979], [1.969, 2.855, 3.012], [1.966, 4.156, 1.008], [0.006, 0.306, 5.042], [0.032, 1.489, 7.106], [1.969, 2.855, 7.073], [1.927, 4.146, 5.042], [0.027, 5.576, 1.009], [0.078, 6.981, 2.98], [1.87, 8.525, 2.862], [1.933, 9.976, 1.008], [0.15, 5.718, 5.043], [0.077, 6.981, 7.105], [1.87, 8.525, 7.222], [1.954, 9.951, 5.042], [3.839, 0.088, 1.009], [3.95, 1.484, 2.98], [6.005, 2.735, 2.881], [6.045, 4.156, 1.008], [3.989, 0.234, 5.043], [3.95, 1.484, 7.105], [6.005, 2.735, 7.204], [6.017, 4.184, 5.042], [4.004, 5.348, 1.008], [3.959, 6.995, 2.974], [6.16, 8.345, 3.025], [6.018, 9.938, 1.009], [3.803, 5.503, 5.042], [3.959, 6.995, 7.111], [6.16, 8.345, 7.06], [6.041, 9.951, 5.043]]}}, "superlattice_before_relaxing": {"cell_A": [[7.99, 0.0, 0.0], [0.0, 11.3, 0.0], [0.0, 0.0, 32.624]], "symbols": ["Ge", "Ge", "Ge", "Ge", "Ge", "Ge", "Ge", "Sn", "Ge", "Ge", "Ge", "Ge", "Ge", "Sn", "Ge", "Sn", "Ge", "Ge", "Ge", "Ge", "Ge", "Ge", "Ge", "Ge", "Ge", "Ge", "Ge", "Ge", "Ge", "Ge", "Sn", "Ge", "Ge", "Ge", "Ge", "Ge", "Ge", "Ge", "Ge", "Sn", "Ge", "Ge", "Ge", "Ge", "Ge", "Sn", "Ge", "Sn", "Ge", "Ge", "Ge", "Ge", "Ge", "Ge", "Ge", "Ge", "Ge", "Ge", "Ge", "Ge", "Ge", "Ge", "Sn", "Ge", "Ga", "P", "Ga", "P", "Ga", "P", "Ga", "P", "Ga", "P", "Ga", "P", "Ga", "P", "Ga", "Sb", "Ga", "P", "Ga", "P", "Ga", "P", "Ga", "Sb", "Ga", "Sb", "Ga", "Sb", "Ga", "Sb", "Ga", "Sb", "Ga", "P", "Ga", "P", "Ga", "P", "Ga", "P", "Ga", "P", "Ga", "P", "Ga", "P", "Ga", "Sb", "Ga", "P", "Ga", "P", "Ga", "P", "Ga", "Sb", "Ga", "Sb", "Ga", "Sb", "Ga", "Sb", "Ga", "Sb"], "positions_A": [[0.002, 0.013, 1.051], [7.975, 1.428, 3.063], [2.012, 2.745, 3.003], [2.014, 4.179, 1.064], [7.929, 0.112, 5.135], [7.957, 1.401, 7.245], [1.994, 2.762, 7.307], [2.008, 4.175, 5.128], [7.984, 5.535, 1.132], [7.958, 7.049, 3.049], [1.997, 8.408, 3.004], [2.018, 9.892, 1.053], [7.91, 5.642, 5.033], [0.049, 6.96, 7.238], [2.089, 8.476, 7.315], [2.011, 9.878, 5.145], [4.002, 0.032, 1.064], [4.007, 1.42, 3.063], [5.971, 2.836, 3.078], [5.975, 4.194, 1.05], [4.055, 0.133, 5.123], [4.024, 1.404, 7.245], [5.991, 2.86, 7.23], [5.967, 4.214, 5.135], [4.002, 5.615, 1.049], [4.023, 7.052, 3.063], [5.989, 8.513, 3.069], [5.985, 9.971, 1.133], [4.057, 5.72, 5.143], [3.965, 6.982, 7.25], [5.923, 8.611, 7.213], [5.98, 9.991, 5.034], [0.002, 0.013, 9.295], [7.975, 1.428, 11.307], [2.012, 2.745, 11.247], [2.014, 4.179, 9.308], [7.929, 0.112, 13.379], [7.957, 1.401, 15.489], [1.994, 2.762, 15.551], [2.008, 4.175, 13.372], [7.984, 5.535, 9.376], [7.958, 7.049, 11.293], [1.997, 8.408, 11.248], [2.018, 9.892, 9.297], [7.91, 5.642, 13.277], [0.049, 6.96, 15.482], [2.089, 8.476, 15.559], [2.011, 9.878, 13.389], [4.002, 0.032, 9.308], [4.007, 1.42, 11.307], [5.971, 2.836, 11.322], [5.975, 4.194, 9.294], [4.055, 0.133, 13.368], [4.024, 1.404, 15.489], [5.991, 2.86, 15.474], [5.967, 4.214, 13.379], [4.002, 5.615, 9.293], [4.023, 7.052, 11.307], [5.989, 8.513, 11.313], [5.985, 9.971, 9.377], [4.057, 5.72, 13.387], [3.965, 6.982, 15.494], [5.923, 8.611, 15.457], [5.98, 9.991, 13.278], [0.119, 0.152, 17.497], [0.032, 1.489, 19.467], [1.969, 2.855, 19.5], [1.966, 4.156, 17.497], [0.006, 0.306, 21.531], [0.032, 1.489, 23.594], [1.969, 2.855, 23.561], [1.927, 4.146, 21.531], [0.027, 5.576, 17.497], [0.078, 6.981, 19.468], [1.87, 8.525, 19.351], [1.933, 9.976, 17.497], [0.15, 5.718, 21.531], [0.077, 6.981, 23.593], [1.87, 8.525, 23.711], [1.954, 9.951, 21.531], [3.839, 0.088, 17.497], [3.95, 1.484, 19.468], [6.005, 2.735, 19.369], [6.045, 4.156, 17.497], [3.989, 0.234, 21.531], [3.95, 1.484, 23.593], [6.005, 2.735, 23.692], [6.017, 4.184, 21.531], [4.004, 5.348, 17.497], [3.959, 6.995, 19.462], [6.16, 8.345, 19.514], [6.018, 9.938, 17.497], [3.803, 5.503, 21.531], [3.959, 6.995, 23.599], [6.16, 8.345, 23.548], [6.041, 9.951, 21.531], [0.119, 0.152, 25.565], [0.032, 1.489, 27.535], [1.969, 2.855, 27.568], [1.966, 4.156, 25.565], [0.006, 0.306, 29.599], [0.032, 1.489, 31.662], [1.969, 2.855, 31.629], [1.927, 4.146, 29.599], [0.027, 5.576, 25.565], [0.078, 6.981, 27.536], [1.87, 8.525, 27.419], [1.933, 9.976, 25.565], [0.15, 5.718, 29.599], [0.077, 6.981, 31.661], [1.87, 8.525, 31.779], [1.954, 9.951, 29.599], [3.839, 0.088, 25.565], [3.95, 1.484, 27.536], [6.005, 2.735, 27.437], [6.045, 4.156, 25.565], [3.989, 0.234, 29.599], [3.95, 1.484, 31.661], [6.005, 2.735, 31.76], [6.017, 4.184, 29.599], [4.004, 5.348, 25.565], [3.959, 6.995, 27.53], [6.16, 8.345, 27.582], [6.018, 9.938, 25.565], [3.803, 5.503, 29.599], [3.959, 6.995, 31.667], [6.16, 8.345, 31.616], [6.041, 9.951, 29.599]]}, "superlattice_after_relaxing": {"cell_A": [[7.99, 0.0, 0.0], [0.0, 11.3, 0.0], [0.0, 0.0, 32.624]], "symbols": ["Ge", "Ge", "Ge", "Ge", "Ge", "Ge", "Ge", "Sn", "Ge", "Ge", "Ge", "Ge", "Ge", "Sn", "Ge", "Sn", "Ge", "Ge", "Ge", "Ge", "Ge", "Ge", "Ge", "Ge", "Ge", "Ge", "Ge", "Ge", "Ge", "Ge", "Sn", "Ge", "Ge", "Ge", "Ge", "Ge", "Ge", "Ge", "Ge", "Sn", "Ge", "Ge", "Ge", "Ge", "Ge", "Sn", "Ge", "Sn", "Ge", "Ge", "Ge", "Ge", "Ge", "Ge", "Ge", "Ge", "Ge", "Ge", "Ge", "Ge", "Ge", "Ge", "Sn", "Ge", "Ga", "P", "Ga", "P", "Ga", "P", "Ga", "P", "Ga", "P", "Ga", "P", "Ga", "P", "Ga", "Sb", "Ga", "P", "Ga", "P", "Ga", "P", "Ga", "Sb", "Ga", "Sb", "Ga", "Sb", "Ga", "Sb", "Ga", "Sb", "Ga", "P", "Ga", "P", "Ga", "P", "Ga", "P", "Ga", "P", "Ga", "P", "Ga", "P", "Ga", "Sb", "Ga", "P", "Ga", "P", "Ga", "P", "Ga", "Sb", "Ga", "Sb", "Ga", "Sb", "Ga", "Sb", "Ga", "Sb"], "positions_A": [[-0.014, 0.071, 1.044], [7.956, 1.497, 3.055], [1.992, 2.806, 2.918], [1.986, 4.259, 0.978], [7.934, 0.186, 5.126], [7.961, 1.495, 7.223], [1.99, 2.864, 7.284], [2.02, 4.231, 5.067], [7.98, 5.686, 0.981], [7.946, 7.167, 2.963], [1.999, 8.508, 3.009], [1.963, 9.943, 1.029], [7.918, 5.707, 4.935], [0.055, 7.025, 7.164], [2.086, 8.558, 7.326], [2.019, 9.961, 5.156], [4.001, 0.011, 0.934], [4.025, 1.49, 2.934], [5.991, 2.935, 3.102], [6.01, 4.23, 1.053], [4.044, 0.244, 5.054], [4.019, 1.504, 7.203], [5.995, 2.95, 7.235], [5.96, 4.301, 5.151], [4.01, 5.585, 1.245], [4.033, 7.157, 3.119], [5.984, 8.647, 3.043], [6.022, 9.917, 0.968], [4.049, 5.809, 5.167], [3.958, 7.059, 7.259], [5.922, 8.682, 7.173], [5.967, 10.095, 5.017], [-0.003, 0.107, 9.269], [7.972, 1.502, 11.293], [2.006, 2.821, 11.247], [2.006, 4.266, 9.303], [7.936, 0.188, 13.366], [7.978, 1.444, 15.482], [1.986, 2.825, 15.537], [2.009, 4.278, 13.364], [7.978, 5.633, 9.345], [7.953, 7.146, 11.276], [1.998, 8.5, 11.249], [2.011, 9.987, 9.299], [7.916, 5.753, 13.282], [0.048, 6.951, 15.573], [2.075, 8.517, 15.58], [2.015, 9.95, 13.411], [4.003, 0.122, 9.273], [4.007, 1.497, 11.297], [5.973, 2.92, 11.339], [5.978, 4.272, 9.304], [4.044, 0.232, 13.386], [4.009, 1.447, 15.553], [6.006, 2.886, 15.446], [5.963, 4.322, 13.386], [4.002, 5.69, 9.279], [4.026, 7.149, 11.254], [5.985, 8.617, 11.27], [5.988, 10.057, 9.328], [4.044, 5.83, 13.313], [3.938, 6.966, 15.463], [5.91, 8.579, 15.328], [5.97, 10.084, 13.241], [0.148, 0.084, 17.512], [0.054, 1.421, 19.485], [1.994, 2.783, 19.564], [2.005, 4.078, 17.554], [0.005, 0.231, 21.544], [0.035, 1.404, 23.614], [1.977, 2.768, 23.587], [1.934, 4.076, 21.578], [0.013, 5.416, 17.645], [0.097, 6.863, 19.561], [1.874, 8.422, 19.353], [1.989, 9.89, 17.506], [0.159, 5.638, 21.612], [0.076, 6.908, 23.644], [1.874, 8.443, 23.709], [1.948, 9.866, 21.526], [3.844, 0.072, 17.62], [3.942, 1.413, 19.581], [5.991, 2.629, 19.347], [5.999, 4.09, 17.477], [3.991, 0.134, 21.594], [3.955, 1.398, 23.629], [6.008, 2.654, 23.687], [6.034, 4.097, 21.513], [3.994, 5.382, 17.32], [3.954, 6.888, 19.417], [6.167, 8.199, 19.55], [6.005, 9.955, 17.674], [3.818, 5.417, 21.519], [3.968, 6.917, 23.597], [6.165, 8.275, 23.581], [6.048, 9.856, 21.545], [0.119, 0.066, 25.587], [0.036, 1.42, 27.548], [1.974, 2.787, 27.562], [1.967, 4.087, 25.572], [0.004, 0.241, 29.616], [0.018, 1.427, 31.697], [1.989, 2.806, 31.633], [1.924, 4.059, 29.591], [0.02, 5.497, 25.59], [0.077, 6.901, 27.549], [1.872, 8.442, 27.414], [1.938, 9.892, 25.562], [0.137, 5.627, 29.591], [0.04, 6.966, 31.601], [1.843, 8.469, 31.755], [1.947, 9.881, 29.575], [3.84, 0.006, 25.586], [3.949, 1.413, 27.533], [6.005, 2.656, 27.425], [6.04, 4.083, 25.559], [3.99, 0.144, 29.568], [3.972, 1.406, 31.613], [5.991, 2.685, 31.794], [6.025, 4.081, 29.598], [4.003, 5.286, 25.59], [3.958, 6.907, 27.597], [6.16, 8.262, 27.63], [6.016, 9.854, 25.607], [3.816, 5.399, 29.682], [3.97, 6.998, 31.707], [6.159, 8.387, 31.739], [6.045, 9.884, 29.637]]}, "run_times": ["r²SCAN+rVV10 relaxation of a strained layer in VASP, 2 runs (32 atoms): 2,027 to 2,469 s each on 16 vCPUs (AMD EPYC, Intel Xeon).", "r²SCAN and HSE06 levels of a strained layer in VASP, 2 runs (32 atoms): 3,111 to 4,764 s each on 16 vCPUs (AMD EPYC).", "r²SCAN levels of a strained layer, without and with spin–orbit coupling, in VASP, 2 runs (32 atoms): 835 to 1,335 s each on 16 vCPUs (AMD EPYC, Intel Xeon).", "r²SCAN relaxation of the superlattice in VASP (128 atoms): 2,339 s on 60 vCPUs (Intel Xeon)."]}